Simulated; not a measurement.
{"material": "Im-3m Cr(110) on C2/m Sc₂Si₂O₇(010)", "family": "metals on semiconductors and insulators", "design": {"substrate": "Sc2Si2O7", "film": "Cr", "fit": 1}, "method": "One abrupt interface between two stoichiometric slabs in vacuum, at 0 K, with the film strained to the substrate. Indices are on the axes of each space group's standard setting. Each crystal was relaxed beforehand in r²SCAN+rVV10 in VASP. The learned potential PET-MAD ranked its faces and endings, and with D3 chose the arrangement, and but for magnetic metals and some other magnets set the film's thinning and inner displacements and each slab's far face, which DFT holds as they are. r²SCAN+rVV10 in our DFT code (PAW, 480 eV, dipole correction) relaxed up to 6 Å on each side of the interface, and the same atoms of each slab alone, for up to three pairs of endings. The values are those of the pair with the highest work of separation less the cost of its two cuts, which is the potential's less what the bare slabs gain in DFT. Band edges are those of the unstrained bulk crystals in HSE06, plus any spin–orbit shift from r²SCAN in VASP, lined up by the atoms' potentials in each slab's middle, and followed to the interface along any field there.", "check_against_measurements": {"summary": "The barriers were compared with published measurements on 249 pairs, whatever face was measured and with a pair's two barriers related by its measured gap, and were 0.45 eV off for electrons and 0.53 for holes (root mean square), with the largest misses on wide gaps. Their differences between two substrates under one metal beat predicting none, though for electrons only narrowly without the gaps of over 5 eV, but those between two metals on one substrate didn't: they were 0.44 eV off against 0.38, though 70% of those measured at 0.2 eV or more had the right sign. The works were compared with those of 62 pairs, mostly from liquid drops on ceramics or glass and then raised by 28% (the median by which the solid metals' calculated surface energies exceed their liquids' measured surface tensions), and were 0.76 J/m² too high on average, most of all on nitrides, SiC and diamond, and their differences were worse than predicting none (1.04 against 0.54 J/m²). The dipole is unchecked. Where two metals' barriers were calculated to differ by 0.65 eV or more, the measured difference was typically a third of that, so a ranking of metals is the calculation's, and may not hold in real contacts. The 25 electron barriers that were calculated at 0.6 eV or less, with 1.5 eV or more for holes, were 0.5 eV too low on average. About a fifth of the library was added after this comparison: most of its magnets, ordered alloys and semimetals, every crystal of over 24 atoms, and those with Pr, Nd or a noble gas. Eleven electron barriers with those metals, seven of them Cr's, were then 0.77 eV off, or 0.43 without Cr on BN, which was 2.2 eV too low. Three more were stopped unfinished.", "properties": {"electron barrier": {"bar": "missed, with an error in a change of substrate of 0.63 eV, against a bar of 0.40 and 1.31 for predicting no change", "least_change_taken_as_resolved": "0.65 eV"}, "hole barrier": {"bar": "missed, with an error in a change of substrate of 0.80 eV, against a bar of 0.40 and 1.71 for predicting no change", "least_change_taken_as_resolved": "0.8 eV"}}, "failed": {"a barrier's change between two metals on one substrate": "an error of 0.44 eV, against a bar of 0.40 and 0.38 for predicting no change", "work of separation": "an error in a change of 1.04 J/m², against a bar of 0.45 and 0.54 for predicting no change"}}, "known_limit": "Against measurements of liquid metals on crystals with a gap, this method's works of separation did worse than predicting no change. They are those of ideal, clean faces, and can be many times the measured ones, above all on diamond, SiC and nitrides.", "warnings": ["r²SCAN makes chromium's moments several times too large, and its real order is a spin-density wave, so these values needn't be real chromium's.", "Chromium's calculated lattice constant is 2.3% over the measured one, so the strains aren't real chromium's.", "Nothing tests how far the two crystals would react in time, or whether this interface could be grown. Other faces, endings or oxygen contents can give very different values."], "substrate": {"formula": "Sc2Si2O7", "space_group": "C2/m", "lattice_lengths_A": [6.513, 8.496, 4.681], "face": "(010)", "cells_in_the_ending": 1, "outer_planes_before_relaxing": "ScO₂, Si₂O₃ at 1.6 Å, ScO₂ at 3.1 Å", "on_the_relaxed_bare_face": "each element's outermost atom lies at a depth of 0.0 Å for O, 0.1 Å for Sc and 1.3 Å for Si", "hse06_gap_eV": 6.39, "r2scan_rvv10_gap_without_spin_orbit_coupling_eV": 4.94, "spin_orbit_coupling_included": false, "bare_ionisation_energy_eV": 7.29, "bare_electron_affinity_eV": 0.9}, "film": {"formula": "Cr", "space_group": "Im-3m", "lattice_lengths_A": [2.951, 2.951, 2.951], "face": "(110)", "cells_in_the_ending": 1, "outer_planes_before_relaxing": "Cr₂, Cr₂ at 2.1 Å", "space_group_note": "The group is that without the spins. The cell was relaxed in a magnetic order of lower symmetry.", "note": "The lattice lengths are the unstrained crystal's, and the bare levels the strained film's.", "bare_work_function_eV": 4.83}, "fit": "5 cells of Cr(110) on 2 of Sc₂Si₂O₇(010), with [1-1-2] along [101], in 59.5 Å² and 170 atoms; the film is strained by +1.3% and −4.6% in the plane and +1.8% along its normal", "values": {"electron_barrier_eV": 2.09, "hole_barrier_eV": 4.29, "work_of_separation_J_per_m2": 1.49, "shortest_distance_across_A": 2.04, "interface_dipole_eV": 1.84}, "standard_errors": {}, "definitions": {"electron_barrier_eV": "The substrate's conduction edge less the Fermi level.", "hole_barrier_eV": "The Fermi level less the substrate's valence edge.", "work_of_separation_J_per_m2": "The energy to part the interface into two relaxed slabs, with the film still strained.", "shortest_distance_across_A": "The shortest distance between an atom of the substrate and one of the film.", "interface_dipole_eV": "How far joining raises the film's levels against the substrate's, from where a common vacuum level puts them."}, "search": ["the learned potential PET-MAD, with D3's dispersion, relaxed 32 placings, and has a work of separation of 1.54 J/m² for this one", "Sc₂Si₂O₇ ends, before relaxing and in one cell of its face, in ScO₂, Si₂O₃ at 1.6 Å, ScO₂ at 3.1 Å", "Cr ends, before relaxing and in one cell of its face, in Cr₂, Cr₂ at 2.1 Å", "the potential has no spin, and was given V in place of Cr", "in the search, magnetic Cr kept its bulk's structure throughout"], "other_endings": [], "bonding": "shortest distance across 2.04 Å (Cr–O, the film's atom first); contacts within 1.17 times their covalent radii and 0.7 Å of both atoms' shortest: Cr–O 6.7 per nm² at 2.04–2.16 Å, Cr–Sc 10.1 per nm² at 2.76–2.91 Å", "magnetism": ["bulk Cr is antiferromagnetic, with 2.7 µB on Cr, which came lowest from 3 collinear starts in VASP's r²SCAN before it was relaxed, by 293 meV for each magnetic atom; longer and non-collinear orders weren't tried, and the real crystal's may differ", "in our DFT code's spheres, which differ from VASP's, its magnetic atoms nearest the interface have 2.5 to 2.9 µB on Cr, against 2.9 µB on Cr at the bare face; inside the slab they have 2.4 µB on Cr", "Cr's cells are counted as magnetic ones, and its slab's moments needn't cancel", "with spins started as in the bulk, the joined cell has 0.0 µB, and its parts 0.0"], "moments_of_the_structures_atoms_bohr_magnetons": [0.0, -0.0, 0.0, -0.0, -0.0, 0.0, 0.0, 0.0, 0.0, 0.0, -0.0, -0.0, -0.0, 0.0, 0.0, 0.0, 0.0, 0.0, -0.0, -0.0, 0.0, -0.0, 0.0, -0.0, -0.0, 0.0, -0.0, -0.0, 0.0, -0.0, 0.0, -0.0, 0.0, -0.0, 0.0, -0.0, 0.0, 0.0, 0.0, -0.0, -0.0, -0.0, 0.0, -0.0, 0.0, -0.0, -0.0, 0.0, -0.0, 0.0, 0.0, -0.01, 0.01, -0.01, 0.02, 0.0, -0.0, -0.0, 0.0, 0.0, -0.0, -0.0, -0.0, -0.0, 0.0, 0.0, 0.0, 0.0, -0.0, -0.0, -0.0, -0.0, -0.0, 0.0, 0.0, 0.0, 0.0, -0.0, 0.0, 0.0, -0.0, 0.0, 0.0, -0.0, 0.0, -0.0, 0.0, -0.0, 0.0, -0.0, 0.0, -0.0, -0.0, -0.0, 0.0, 0.0, 0.0, -0.0, 0.0, -0.0, 0.0, 0.0, -0.0, 0.0, -0.0, -0.0, 0.01, -0.01, 0.01, -0.02, 2.95, -2.95, 2.47, -2.47, 2.4, -2.41, 2.41, -2.38, 2.42, -2.49, 2.91, -2.6, 2.95, -2.95, 2.47, -2.47, 2.41, -2.41, 2.37, -2.35, 2.49, -2.22, 2.73, -2.47, 2.95, -2.95, 2.47, -2.46, 2.41, -2.39, 2.38, -2.33, 2.22, -2.41, 2.6, -2.79, 2.95, -2.95, 2.47, -2.47, 2.39, -2.41, 2.35, -2.41, 2.41, -2.31, 2.47, -2.91, 2.95, -2.95, 2.46, -2.47, 2.41, -2.4, 2.33, -2.37, 2.31, -2.42, 2.79, -2.73], "structure": {"cell_A": [[3.248, 6.353, 0.0], [-6.114, 6.353, 0.0], [0.0, 0.0, 46.08]], "symbols": "Sc O O Si Si O O O O O Sc Sc O O Si Si O O O O O Sc Sc O O Si Si O O O O O Sc Sc O O Si Si O O O O O Sc Sc O O Si Si O O O O O Sc Sc O O Si Si O O O O O Sc Sc O O Si Si O O O O O Sc Sc O O Si Si O O O O O Sc Sc O O Si Si O O O O O Sc Sc O O Si Si O O O O O Sc Cr Cr Cr Cr Cr Cr Cr Cr Cr Cr Cr Cr Cr Cr Cr Cr Cr Cr Cr Cr Cr Cr Cr Cr Cr Cr Cr Cr Cr Cr Cr Cr Cr Cr Cr Cr Cr Cr Cr Cr Cr Cr Cr Cr Cr Cr Cr Cr Cr Cr Cr Cr Cr Cr Cr Cr Cr Cr Cr Cr", "substrate_atoms": 110, "positions_from_the_learned_potential_A": [[-0.72, 3.18, 6.85], [0.71, 1.76, 6.76], [-3.58, 10.95, 6.76], [1.69, 4.95, 8.09], [-4.56, 7.75, 8.09], [-3.77, 6.35, 7.95], [0.4, 3.93, 8.29], [-3.27, 8.78, 8.29], [-3.52, 11.27, 9.46], [0.65, 1.44, 9.46], [-0.72, 3.18, 9.87], [-0.0, 0.0, 10.8], [-0.07, 4.68, 11.12], [-2.8, 8.03, 11.12], [-3.74, 8.11, 12.44], [0.87, 4.6, 12.44], [1.62, 3.18, 12.44], [-4.96, 7.03, 12.44], [2.09, 5.68, 12.44], [-2.81, 8.03, 13.78], [-0.05, 4.68, 13.78], [3.25, 6.35, 14.06], [-0.72, 3.18, 15.07], [0.66, 1.5, 15.35], [-3.53, 11.2, 15.35], [1.66, 4.93, 16.69], [-4.52, 7.78, 16.69], [-3.77, 6.35, 16.69], [0.44, 3.85, 16.69], [-3.3, 8.86, 16.69], [-3.53, 11.2, 18.03], [0.66, 1.5, 18.03], [-0.72, 3.18, 18.31], [3.25, 6.35, 19.32], [-0.05, 4.68, 19.6], [-2.81, 8.03, 19.6], [-3.74, 8.11, 20.94], [0.87, 4.6, 20.94], [1.62, 3.18, 20.94], [-4.96, 7.03, 20.94], [2.09, 5.68, 20.94], [-2.8, 8.02, 22.28], [-0.07, 4.69, 22.27], [-6.11, 6.36, 22.56], [-0.69, 3.17, 23.48], [0.64, 1.43, 23.95], [-3.38, 11.36, 24.1], [1.7, 4.99, 25.35], [-4.53, 7.78, 25.28], [-3.72, 6.4, 25.53], [0.5, 3.94, 24.99], [-3.32, 8.84, 25.04], [2.32, 4.6, 26.86], [0.73, 1.68, 26.65], [-0.67, 3.24, 26.44], [-2.15, 9.53, 6.85], [-0.72, 8.11, 6.76], [-2.15, 4.6, 6.76], [-2.99, 4.95, 8.09], [0.12, 7.75, 8.09], [0.91, 6.35, 7.95], [-1.03, 10.28, 8.29], [-1.84, 2.42, 8.29], [-2.09, 4.91, 9.46], [-0.78, 7.79, 9.46], [-2.15, 9.53, 9.87], [-1.43, 6.35, 10.8], [-1.5, 11.03, 11.12], [-1.37, 1.67, 11.12], [0.94, 8.11, 12.44], [-3.81, 4.6, 12.44], [0.19, 9.53, 12.44], [-0.28, 7.03, 12.44], [-2.59, 5.68, 12.44], [-1.38, 1.67, 13.78], [-1.49, 11.03, 13.78], [-1.43, 6.35, 14.06], [-2.15, 9.53, 15.07], [-0.77, 7.85, 15.35], [-2.1, 4.85, 15.35], [-3.02, 4.93, 16.69], [0.16, 7.78, 16.69], [0.91, 6.35, 16.69], [-0.99, 10.2, 16.69], [-1.87, 2.5, 16.69], [-2.1, 4.85, 18.03], [-0.77, 7.85, 18.03], [-2.15, 9.53, 18.31], [-1.43, 6.35, 19.32], [-1.49, 11.03, 19.6], [-1.38, 1.67, 19.6], [0.94, 8.11, 20.94], [-3.81, 4.6, 20.94], [0.19, 9.53, 20.94], [-0.28, 7.03, 20.94], [-2.59, 5.68, 20.94], [-1.37, 1.67, 22.28], [-1.5, 11.04, 22.27], [-1.43, 6.36, 22.56], [-2.13, 9.53, 23.48], [-0.8, 7.78, 23.95], [-1.94, 5.01, 24.1], [-2.98, 4.99, 25.35], [0.15, 7.78, 25.28], [0.96, 6.4, 25.53], [-0.93, 10.3, 24.99], [-1.89, 2.49, 25.03], [-2.37, 4.6, 26.86], [-0.71, 8.04, 26.65], [-2.1, 9.6, 26.44], [-4.5, 9.05, 39.32], [-4.86, 6.51, 39.32], [-3.6, 7.14, 37.19], [0.35, 2.06, 37.19], [-4.5, 9.05, 35.07], [-4.86, 6.51, 35.07], [-3.6, 7.14, 32.94], [0.35, 2.06, 32.94], [-4.5, 9.05, 30.82], [-4.86, 6.51, 30.82], [-3.6, 7.14, 28.69], [0.35, 2.06, 28.69], [-0.18, 6.51, 39.32], [-0.55, 3.96, 39.32], [0.72, 4.6, 37.19], [-1.44, 5.87, 37.19], [-0.18, 6.51, 35.07], [-0.55, 3.96, 35.07], [0.72, 4.6, 32.94], [-1.44, 5.87, 32.94], [-0.18, 6.51, 30.82], [-0.55, 3.96, 30.82], [0.72, 4.6, 28.69], [-1.44, 5.87, 28.69], [-1.98, 10.32, 39.32], [-2.34, 7.78, 39.32], [-1.08, 8.41, 37.19], [-3.24, 9.68, 37.19], [-1.98, 10.32, 35.07], [-2.34, 7.78, 35.07], [-1.08, 8.41, 32.94], [-3.24, 9.68, 32.94], [-1.98, 10.32, 30.82], [-2.34, 7.78, 30.82], [-1.08, 8.41, 28.69], [-3.24, 9.68, 28.69], [-0.91, 1.42, 39.32], [1.98, 5.23, 39.32], [-2.88, 12.22, 37.19], [1.08, 7.14, 37.19], [-0.91, 1.42, 35.07], [1.98, 5.23, 35.07], [-2.88, 12.22, 32.94], [1.08, 7.14, 32.94], [-0.91, 1.42, 30.82], [1.98, 5.23, 30.82], [-2.88, 12.22, 28.69], [1.08, 7.14, 28.69], [-2.7, 5.23, 39.32], [0.18, 9.05, 39.32], [-1.81, 3.33, 37.19], [-3.97, 4.6, 37.19], [-2.7, 5.23, 35.07], [0.18, 9.05, 35.07], [-1.81, 3.33, 32.94], [-3.97, 4.6, 32.94], [-2.7, 5.23, 30.82], [0.18, 9.05, 30.82], [-1.81, 3.33, 28.69], [-3.97, 4.6, 28.69]], "relaxed_positions_A": [[-0.72, 3.18, 6.85], [0.71, 1.76, 6.76], [-3.58, 10.95, 6.76], [1.69, 4.95, 8.09], [-4.56, 7.75, 8.09], [-3.77, 6.35, 7.95], [0.4, 3.93, 8.29], [-3.27, 8.78, 8.29], [-3.52, 11.27, 9.46], [0.65, 1.44, 9.46], [-0.72, 3.18, 9.87], [-0.0, 0.0, 10.8], [-0.07, 4.68, 11.12], [-2.8, 8.03, 11.12], [-3.74, 8.11, 12.44], [0.87, 4.6, 12.44], [1.62, 3.18, 12.44], [-4.96, 7.03, 12.44], [2.09, 5.68, 12.44], [-2.81, 8.03, 13.78], [-0.05, 4.68, 13.78], [3.25, 6.35, 14.06], [-0.72, 3.18, 15.07], [0.66, 1.5, 15.35], [-3.53, 11.2, 15.35], [1.66, 4.93, 16.69], [-4.52, 7.78, 16.69], [-3.77, 6.35, 16.69], [0.44, 3.85, 16.69], [-3.3, 8.86, 16.69], [-3.53, 11.2, 18.03], [0.66, 1.5, 18.03], [-0.72, 3.18, 18.31], [3.25, 6.35, 19.32], [-0.05, 4.68, 19.6], [-2.81, 8.03, 19.6], [-3.74, 8.11, 20.94], [0.87, 4.6, 20.94], [1.62, 3.18, 20.94], [-4.96, 7.03, 20.94], [2.09, 5.68, 20.94], [-2.81, 8.03, 22.27], [-0.06, 4.68, 22.27], [-6.11, 6.36, 22.57], [-0.73, 3.17, 23.54], [0.6, 1.46, 23.94], [-3.49, 11.26, 23.9], [1.69, 4.98, 25.24], [-4.58, 7.76, 25.29], [-3.79, 6.36, 25.32], [0.48, 3.89, 25.09], [-3.35, 8.83, 25.13], [2.61, 4.82, 26.57], [0.65, 1.58, 26.65], [-0.7, 3.24, 26.58], [-2.15, 9.53, 6.85], [-0.72, 8.11, 6.76], [-2.15, 4.6, 6.76], [-2.99, 4.95, 8.09], [0.12, 7.75, 8.09], [0.91, 6.35, 7.95], [-1.03, 10.28, 8.29], [-1.84, 2.42, 8.29], [-2.09, 4.91, 9.46], [-0.78, 7.79, 9.46], [-2.15, 9.53, 9.87], [-1.43, 6.35, 10.8], [-1.5, 11.03, 11.12], [-1.37, 1.67, 11.12], [0.94, 8.11, 12.44], [-3.81, 4.6, 12.44], [0.19, 9.53, 12.44], [-0.28, 7.03, 12.44], [-2.59, 5.68, 12.44], [-1.38, 1.67, 13.78], [-1.49, 11.03, 13.78], [-1.43, 6.35, 14.06], [-2.15, 9.53, 15.07], [-0.77, 7.85, 15.35], [-2.1, 4.85, 15.35], [-3.02, 4.93, 16.69], [0.16, 7.78, 16.69], [0.91, 6.35, 16.69], [-0.99, 10.2, 16.69], [-1.87, 2.5, 16.69], [-2.1, 4.85, 18.03], [-0.77, 7.85, 18.03], [-2.15, 9.53, 18.31], [-1.43, 6.35, 19.32], [-1.49, 11.03, 19.6], [-1.38, 1.67, 19.6], [0.94, 8.11, 20.94], [-3.81, 4.6, 20.94], [0.19, 9.53, 20.94], [-0.28, 7.03, 20.94], [-2.59, 5.68, 20.94], [-1.37, 1.67, 22.27], [-1.5, 11.03, 22.27], [-1.43, 6.36, 22.57], [-2.17, 9.53, 23.54], [-0.84, 7.81, 23.94], [-2.06, 4.91, 23.9], [-2.99, 4.98, 25.24], [0.1, 7.76, 25.29], [0.89, 6.36, 25.32], [-0.95, 10.24, 25.09], [-1.91, 2.48, 25.13], [-2.07, 4.82, 26.57], [-0.79, 7.93, 26.65], [-2.13, 9.59, 26.59], [-4.92, 8.45, 39.39], [-5.29, 5.91, 39.39], [-4.02, 6.54, 37.27], [-0.07, 1.46, 37.27], [-4.92, 8.45, 35.14], [-5.29, 5.91, 35.14], [-4.02, 6.54, 33.05], [-0.07, 1.45, 33.05], [-4.93, 8.42, 30.98], [-5.3, 5.92, 30.93], [-4.01, 6.47, 28.79], [-0.04, 1.48, 28.69], [-0.6, 5.91, 39.39], [-0.97, 3.36, 39.39], [0.29, 4.0, 37.27], [-1.87, 5.27, 37.27], [-0.6, 5.91, 35.14], [-0.97, 3.36, 35.14], [0.29, 4.0, 33.05], [-1.86, 5.27, 33.05], [-0.62, 5.92, 30.93], [-0.98, 3.35, 30.98], [0.27, 3.99, 29.06], [-1.87, 5.18, 28.57], [-2.4, 9.72, 39.39], [-2.76, 7.18, 39.39], [-1.5, 7.81, 37.27], [-3.66, 9.08, 37.27], [-2.4, 9.72, 35.14], [-2.76, 7.18, 35.14], [-1.51, 7.81, 33.05], [-3.66, 9.08, 33.05], [-2.41, 9.7, 30.98], [-2.75, 7.14, 30.91], [-1.47, 7.83, 28.69], [-3.68, 9.06, 28.99], [-1.33, 0.82, 39.39], [1.55, 4.64, 39.39], [-3.3, 11.62, 37.27], [0.66, 6.54, 37.27], [-1.33, 0.82, 35.14], [1.55, 4.64, 35.14], [-3.3, 11.62, 33.05], [0.66, 6.54, 33.05], [-1.32, 0.79, 30.91], [1.56, 4.65, 30.97], [-3.31, 11.53, 28.57], [0.67, 6.47, 28.79], [-3.13, 4.64, 39.39], [-0.24, 8.45, 39.39], [-2.23, 2.73, 37.27], [-4.39, 4.0, 37.27], [-3.13, 4.64, 35.14], [-0.24, 8.45, 35.14], [-2.23, 2.72, 33.05], [-4.39, 4.0, 33.05], [-3.12, 4.65, 30.97], [-0.25, 8.42, 30.98], [-2.25, 2.7, 28.99], [-4.41, 3.99, 29.06]], "largest_force_eV_per_A": 0.049}, "run_times": ["structure search with the learned potential PET-MAD and D3 (170 atoms): 438 s on 16 vCPUs (AMD EPYC).", "r²SCAN+rVV10 potentials and edges of a bulk crystal in our DFT code (11 atoms): 5 s on 16 vCPUs (AMD EPYC).", "HSE06 band edges of a bulk crystal in our DFT code (11 atoms): 7 s on 16 vCPUs (AMD EPYC).", "r²SCAN+rVV10 relaxation of a slab in our DFT code, 5 runs (60 to 170 atoms): 82 to 4,048 s each on 16 vCPUs (Intel Xeon).", "r²SCAN+rVV10 single point of a slab in our DFT code (170 atoms): 522 s on 60 vCPUs (AMD EPYC).", "r²SCAN+rVV10 single point of a slab in our DFT code, 2 runs (60 to 110 atoms): 101 to 194 s each on 16 vCPUs (Intel Xeon)."]}